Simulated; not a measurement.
{"formula": "Au8Zn", "space_group": "Immm", "property": "plasma frequency and Fermi velocity", "method": {"name": "r²SCAN", "program": "The DFT code and BoltzTraP2 26.3.1", "known_error": "In our tests on 28 metals, its plasma frequencies missed the measured ones by 13% in the median and were mostly too high, most of all in the magnets Fe and FeSn, at 1.7 and 2.6 times the measured."}, "notes": ["BoltzTraP2 interpolated the bands from 8362 irreducible k-points. The sums over the Fermi surface are at 300 K, without spin–orbit coupling. The plasma frequency is Drude's, unscreened. All electrons are taken to have one mean free path λ, which isn't calculated. Correlations that make electrons heavier are left out."], "structure": {"cell": {"a": 4.077, "b": 8.688, "c": 8.721}, "sites": [["Au", "4g", 0, 0.3296, 0], ["Au", "4i", 0, 0, 0.3296], ["Au", "8l", 0, 0.3376, 0.3378], ["Zn", "2a", 0, 0, 0]], "relaxed_in": "r²SCAN", "starting_structure": "a calculated one from the Alexandria database"}, "values": {"plasma_frequency_eV": 7.51, "rms_fermi_velocity_1e5_m_per_s": 11.3, "resistivity_times_mean_free_path_1e-16_ohm_m2": 10.3, "lowest_plasma_frequency_eV": 7.38, "highest_plasma_frequency_eV": 7.65, "resistivity_times_mean_free_path_along_best_axis_1e-16_ohm_m2": 9.98, "resistivity_times_mean_free_path_along_worst_axis_1e-16_ohm_m2": 10.5}, "ground_state": {"method": "r²SCAN", "program": "dft", "energy_above_hull_meV_per_atom": 7, "magnetic_order": "none"}, "notes_on_the_results": {"notes": ["The plasma frequency is 7.65 eV along a, 7.49 along c and 7.38 along b, with a root mean square of 7.51. On their own k-mesh, these sums have 0.29 states per eV and atom at the Fermi level.", "The resistivity times λ is 9.98 × 10⁻¹⁶ Ω m² along a, 10.3 along c and 10.5 along b, with a harmonic mean of 10.3.", "The remaining notes are on the crystal's structure and ground state.", "The crystal's structure is within 0.1 Å of space group I4/mmm.", "The crystal's relaxation began in space group C2/m with 9 atoms in the primitive cell, and ended within 0.03 Å of the higher symmetry of space group Immm."]}, "run_times": {"this_property": ["r²SCAN single point with band energies, 21 runs (9 atoms, 288 k-points): from 11 s (bands at 140 k-points) to 41 s (bands at 836 k-points) on 16 vCPUs (AMD EPYC), summing to 8.2 min.", "BoltzTraP2, band interpolation and Boltzmann transport, 4 runs (9 atoms): from 13 s (6 bands, 140 irreducible k-points) to 44 s (7 bands, 2,704 irreducible k-points) on 4 vCPUs (Intel Xeon), summing to 89 s.", "BoltzTraP2, band interpolation and Boltzmann transport (9 atoms, 7 bands, 8,362 irreducible k-points): 3.2 min on 32 vCPUs (AMD EPYC).", "Together these used 4.0 vCPU-hours."]}}